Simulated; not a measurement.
{"formula": "Ti3CrGa2C2", "space_group": "P3m1", "property": "magnetic moments under pressure", "method": {"name": "r²SCAN, from cells of slightly less and more volume with the shape and atoms relaxed, at 0 K", "program": "dft", "known_error": "In our tests of r²SCAN on three strongly magnetic metals, the net moment's fall with pressure was within 12% of the measured one in two of them, but three times too small in YFe₂, and in 29 crystals whose d ln m/d ln V was 1 or more, another meta-GGA found no magnetic order in half, and typically differed by a factor of two in the rest."}, "notes": ["The remaining notes are on the crystal's structure and ground state.", "r²SCAN puts the magnetic metals Cr, Fe and Co too low in energy beside many of their compounds, so one that has been made can seem unstable, most of all where that element is among its competing phases.", "r²SCAN can give a metal moments that are too large, or that the real one lacks, and can choose the wrong order."], "caution": "The crystal's structure or ground state is in some doubt; see the notes after the results.", "values": {"log_moment_slope_with_log_volume": 2.56, "hydrostatic_bulk_modulus_GPa": 145}, "structure": {"cell": {"a": 3.033, "c": 13.107}, "sites": [["Ti", "1a", 0, 0, 0], ["Ti", "1a", 0, 0, 0.3347], ["Ti", "1b", "1/3", "2/3", 0.5107], ["Cr", "1b", "1/3", "2/3", 0.8339], ["Ga", "1a", 0, 0, 0.6774], ["Ga", "1b", "1/3", "2/3", 0.1674], ["C", "1c", "2/3", "1/3", 0.4222], ["C", "1c", "2/3", "1/3", 0.9119]], "relaxed_in": "r²SCAN", "starting_structure": "a calculated one, made by putting other elements into a structure from the Materials Project or the Crystallography Open Database and relaxing it with the learned potential PET-OMat"}, "ground_state": {"method": "r²SCAN", "program": "dft", "energy_above_hull_meV_per_atom": 65, "magnetic_order": "antiferromagnetic"}, "notes_on_the_results": {"notes": ["With 2% less and more volume (steps of 0.02 in ln V), and the shape and atoms relaxed, in the same magnetic order, the pressure changes by +3.03 and −2.76 GPa, which is a bulk modulus of 145 GPa. Each 1% of volume changes a by 0.33% and c by 0.34%.", "The integral of the spin density's size, which is 0.29 μB per atom, changes by −5.18% when squeezed and by +5.04% when stretched, so d ln m/d ln V is 2.56.", "The remaining notes are on the crystal's structure and ground state.", "A non-collinear magnetic order, of which none was calculated, is likely to be lower.", "In its magnetic order, a distortion shifts atoms by up to 0.01 Å, which is averaged out in the structure that is given."]}, "run_times": {"this_property": ["r²SCAN relaxation in a fixed cell, 7 runs (32 atoms, 216 k-points, spin-polarised): from 89 s (3 steps) to 2.8 min (5 steps) on 16 vCPUs (AMD EPYC), summing to 15 min."]}}